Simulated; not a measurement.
{"formula": "SrCu2O2", "space_group": "I4_1/amd", "property": "relaxed structure and ground state", "method": {"name": "BLYP", "program": "dft", "in_general": "The crystal is relaxed with density functional theory in a plane-wave PAW code, using BLYP, a GGA functional, with spin. DFT starts from a learned potential's guess (PET-MAD or PET-OMat) where that lies near the starting structure, and from the starting structure too where the guess goes far. A few collinear magnetic orders are tried wherever a moment survives, and the relaxation keeps the starting symmetry unless such an order lowers it. All this is at 0 K, for perfectly ordered crystals, without zero-point energy, spin–orbit coupling, a Hubbard U or long-range dispersion forces."}, "structure": {"origin_choice": 2, "cell": {"a": 5.695, "c": 9.83}, "sites": [["Sr", "4a", 0, 0.75, 0.125], ["Cu", "8d", 0, 0, 0.5], ["O", "8e", 0, 0.25, 0.1274]], "relaxed_in": "BLYP", "starting_structure": "a calculated one from the Materials Project", "before_relaxation": {"space_group": "I4_1/amd", "origin_choice": 2, "cell": {"a": 5.451, "c": 9.829}, "sites": [["Sr", "4a", 0, 0.75, 0.125], ["Cu", "8d", 0, 0, 0.5], ["O", "8e", 0, 0.25, 0.1248]]}}, "values": {"volume_Å3_per_atom": 15.94, "density_g_per_cm3": 5.14, "formation_energy_eV_per_atom": -1.537, "band_gap_eV": 1.84, "least_direct_gap_eV": 1.84, "magnetic_order": "none"}, "notes_on_the_results": {"notes": ["Relaxed SrCu₂O₂: space group I4_1/amd, 10 atoms in the primitive cell, 15.94 Å³ per atom, 5.14 g/cm³", "Neighbours: Sr has 6 O (2 at 2.48 and 4 at 2.85 Å, the nearest two 180° apart) [SrO₆ octahedron, uneven bonds]. Cu has 2 O at 1.87 Å (180° apart) and 2 Cu at 2.85 Å. O has 2 Cu at 1.87 Å (99° apart) and 3 Sr (1 at 2.48 and 2 at 2.85 Å). The shortest Sr–Cu distance is 3.41 Å and Sr–Sr 3.76 Å.", "Formation energy: −1.537 eV per atom, from fcc Sr (space group Fm-3m), fcc Cu (space group Fm-3m) and O₂ molecules.", "Magnetism: no moments survive from a start with parallel spins.", "Band gap (BLYP): 1.84 eV, direct, at Γ."]}, "run_times": {"this_calculation": ["BLYP single point, 2 runs (10 atoms): 6 s (75 k-points, spin-polarised) and 9 s (245 k-points) on 4 vCPUs (AMD EPYC).", "BLYP relaxation (10 atoms, 75 k-points, 7 steps): 7 s on 4 vCPUs (AMD EPYC).", "BLYP single point with band energies, 2 runs (10 atoms, 75 k-points): 5 s (bands at 3 k-points) and 9 s (bands at 50 k-points) on 4 vCPUs (Intel Xeon).", "Together these used 2.4 vCPU-minutes."]}}